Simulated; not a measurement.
{"material": "amorphous SiO₂/largely crystalline HfO₂ with an oxide layer of 75% Ti and 25% Lu", "family": "dipole layers between amorphous silica and largely crystalline hafnia", "design": {"dopant": "Ti", "codopant": "Lu", "share": 25}, "added_cations_1e14_per_cm2": {"Lu": 1.81, "Ti": 5.44}, "method": "Learned potentials made this structure. NEP89 quenched the two films, and PET-MAD relaxed them, and then, with every mass set to 25 u, melted the middle of the stack at 5000 K, held it at 3200 K for 4.5 ps, cooled it to 1400 K in 9 ps and then to 100 K, and relaxed it. r²SCAN at 500 eV (PAW, Γ point, dipole correction) then relaxed it for up to 12 steps, towards 0.12 eV/Å. Atoms tagged 0 stayed where the potentials put them, and those tagged 2 moved as one body. The undoped stacks' and crystalline oxides' values were calculated beforehand in the DFT code, with the same PAW files. A threshold shift is the vacuum step of a blank, which is the same stack with a layer of HfO₂, less this stack's.", "check_against_measurements": "This method missed its check: for six elements, differences between mean shifts were 0.32 V off, where 0.25 was allowed and predicting no change gives 0.44. That supports a large change's direction, and not its size. The other quantities are unchecked. No measured shift was compared for Lu. Measured with Ti alone, in other stacks: about +0.25 V for 1 nm of its oxide (Maeng et al., Applied Physics Letters 96, 082905, 2010).", "limits": "There is no silicon channel, gate metal or fixed charge, and the layer was put at the interface by hand. The potentials have no explicit long-range electrostatics. PET-MAD's energies favour large dipoles more than r²SCAN's do, so it probably exaggerates differences between layers. The slab's free faces can set its gap. The melt's height is fixed by an assumed volume for each oxide, which the added thickness mostly repeats.", "note": "This is one small glass. Its step scatters from glass to glass by 0.6 to 1.2 V, depending on the layer, so only the mean of many is a prediction. A state's shares are as the DFT code divides it among the atoms, and another division would give other shares.", "zero_of_the_shifts": "The blank only adds HfO₂ to HfO₂, which should shift nothing, yet its vacuum step lies 0.26 ± 0.05 V from that of the stack with no layer, for an unknown cause. So the zero of these shifts is unsure by about that much, and those from the blank were mostly more negative than the measured ones. This layer's mean shift is negative from the blank and positive from the stack with no layer, so the calculation doesn't show which way it moves a threshold.", "threshold_shift_of_all_cells_V": {"mean": -0.099, "standard_error": 0.064, "cells": 126, "mean_from_the_stack_with_no_layer": 0.167}, "r2SCAN": {"vacuum_step_hafnia_less_silica_eV": -1.025, "slab_gap_eV": 3.004, "highest_filled_state_shares": {"O": 0.95, "Si": 0.0, "Hf": 0.05, "Ti": 0.0, "Lu": 0.0}, "lowest_empty_state_shares": {"O": 0.22, "Si": 0.01, "Hf": 0.02, "Ti": 0.74, "Lu": 0.0}, "threshold_shift_V": -0.564, "largest_force_left_eV_per_angstrom": 0.108, "dopants": {"Lu": {"effective_coordination_number": 4.29, "oxygen_bond_angstrom": 2.116, "share_of_its_oxygens_on_Si": 0.89, "share_of_its_oxygens_on_Hf": 0.0}, "Ti": {"effective_coordination_number": 4.21, "oxygen_bond_angstrom": 1.854, "share_of_its_oxygens_on_Si": 0.39, "share_of_its_oxygens_on_Hf": 0.57}}, "Si_O_Si_bridges": 39, "oxygens_on_one_Si": 18, "O_O_bonds": 0}, "structure_from_the_learned_potentials": {"cell_angstrom": [10.5, 10.5, 29.0], "elements": "O Si O O Si O O O O O O O Si Si O O Si Si O O Si O O O O O O Si Si O Si Si O Si Si Si O Si O O O Si Si O O O O O Si Si O O Si Si O O O O O O Si O O O O Si O O O O Si O O O O Hf O O Hf O O O O O O O Hf O O O O O O Hf O O O O Hf O O O Hf Hf O O Hf Hf O O O O O O O O Hf O Hf O Hf Hf O Hf O Hf O Hf O Hf Hf O Hf O O Hf O Hf Hf O O Hf O Hf O O Ti O O O O O Ti O Ti Ti O Ti O O Lu O Ti O Lu O O", "tags": "11101010001001110000010010011111101100010101111100010010000101001011001012222211221111222121212211221211112221111112122212222121211121212221121111111111111111111111111", "positions_angstrom": [[2.029, 5.363, 9.832], [0.842, 1.994, 14.216], [0.236, 1.051, 10.067], [10.174, 3.996, 5.242], [5.881, 1.976, 11.73], [6.128, 1.006, 5.72], [5.705, 1.737, 10.15], [4.032, 7.667, 8.343], [0.287, 7.834, 7.558], [8.171, 8.088, 7.907], [6.594, 8.692, 11.764], [9.475, 1.37, 5.633], [5.433, 10.312, 6.614], [3.244, 4.3, 9.568], [9.484, 9.129, 9.868], [8.708, 0.25, 11.539], [9.619, 8.668, 8.307], [2.504, 10.096, 6.876], [2.319, 4.42, 5.62], [2.261, 8.677, 6.073], [0.765, 8.012, 6.013], [7.079, 6.896, 10.033], [1.303, 0.606, 6.503], [10.314, 9.224, 5.402], [0.043, 6.595, 10.923], [5.412, 8.695, 6.296], [7.575, 3.194, 5.544], [9.911, 5.656, 16.842], [5.132, 9.48, 12.029], [4.452, 4.972, 10.464], [6.932, 7.069, 11.606], [9.354, 0.326, 10.015], [10.204, 4.152, 9.839], [4.936, 7.294, 7.039], [4.792, 4.833, 12.061], [0.694, 5.13, 10.695], [6.409, 2.52, 7.846], [6.594, 1.3, 8.907], [6.242, 6.45, 7.486], [2.872, 2.86, 10.132], [8.523, 5.543, 8.466], [1.068, 7.722, 11.597], [10.264, 0.127, 6.287], [8.13, 1.069, 9.272], [0.973, 4.252, 12.02], [0.112, 8.885, 12.265], [6.035, 5.919, 12.236], [1.806, 7.048, 12.809], [9.132, 2.937, 5.95], [0.816, 5.0, 5.874], [6.099, 10.469, 8.097], [2.015, 8.184, 10.347], [6.217, 2.586, 6.221], [9.75, 4.507, 8.339], [0.201, 1.144, 15.484], [9.269, 3.171, 7.554], [0.504, 5.069, 7.472], [4.152, 6.164, 6.162], [0.719, 6.55, 5.31], [4.299, 9.227, 10.634], [3.755, 4.588, 6.393], [3.807, 5.148, 13.261], [2.544, 9.824, 8.468], [3.454, 4.271, 7.957], [7.433, 5.257, 14.804], [7.463, 6.754, 8.479], [5.107, 3.251, 12.281], [7.401, 2.291, 12.165], [3.888, 0.28, 6.473], [4.923, 3.544, 5.894], [3.255, 8.694, 9.442], [9.679, 10.195, 7.75], [2.584, 5.727, 15.68], [2.783, 2.375, 21.738], [0.057, 2.367, 21.933], [4.187, 7.616, 22.228], [2.815, 0.618, 23.689], [8.066, 0.618, 23.69], [7.277, 3.635, 15.982], [2.05, 1.593, 13.28], [0.051, 5.863, 21.937], [8.061, 4.117, 23.704], [3.933, 4.138, 20.1], [6.331, 5.839, 18.192], [4.726, 8.915, 13.492], [3.81, 5.725, 18.051], [9.434, 4.114, 22.229], [2.811, 4.115, 23.699], [0.376, 0.612, 23.748], [7.337, 8.048, 15.138], [2.774, 5.861, 21.741], [7.746, 2.151, 14.863], [8.024, 5.861, 21.743], [7.819, 5.832, 19.646], [8.033, 2.377, 21.743], [0.057, 9.361, 21.929], [4.17, 2.312, 18.218], [3.952, 7.592, 20.075], [1.524, 2.366, 23.321], [8.063, 7.614, 23.694], [1.451, 7.497, 19.824], [5.622, 7.621, 23.758], [5.253, 7.6, 18.507], [5.603, 9.034, 15.287], [6.923, 2.879, 17.806], [9.135, 4.183, 20.012], [4.187, 4.118, 22.228], [6.775, 2.369, 23.325], [5.303, 9.366, 21.936], [9.912, 6.378, 15.358], [9.205, 0.66, 20.129], [6.653, 4.053, 19.98], [9.218, 7.572, 20.12], [1.475, 4.0, 19.535], [3.916, 0.536, 20.048], [0.372, 7.615, 23.753], [5.279, 4.057, 18.515], [5.627, 0.618, 23.751], [9.439, 7.612, 22.225], [5.62, 4.117, 23.757], [7.737, 9.442, 19.602], [4.192, 0.619, 22.224], [2.811, 7.614, 23.696], [6.771, 5.866, 23.328], [5.308, 2.37, 21.936], [8.052, 2.482, 19.556], [5.3, 5.869, 21.942], [2.604, 9.35, 19.658], [2.781, 9.365, 21.74], [2.422, 5.679, 19.619], [10.436, 7.792, 18.55], [4.833, 7.5, 16.291], [1.523, 9.362, 23.321], [8.446, 10.047, 13.841], [8.033, 9.365, 21.741], [2.592, 2.325, 19.588], [0.369, 4.113, 23.755], [9.444, 0.614, 22.223], [6.773, 9.366, 23.323], [3.928, 9.313, 18.154], [1.144, 9.44, 18.183], [1.519, 5.861, 23.325], [6.436, 9.186, 17.998], [5.152, 0.452, 18.15], [0.762, 6.049, 17.674], [1.005, 3.408, 15.059], [8.436, 1.4, 13.337], [5.289, 4.204, 16.257], [5.362, 0.255, 16.149], [10.096, 2.086, 13.117], [5.411, 0.544, 12.343], [6.713, 7.635, 19.941], [4.184, 5.743, 16.164], [9.372, 4.124, 16.65], [0.036, 0.458, 18.711], [0.187, 2.519, 16.696], [9.414, 1.864, 17.951], [8.293, 6.727, 14.487], [6.715, 0.755, 19.468], [8.86, 6.451, 17.825], [1.827, 5.245, 13.786], [1.406, 1.845, 17.834], [8.844, 9.145, 12.377], [8.298, 7.152, 12.563], [1.388, 2.175, 11.348], [9.236, 9.476, 18.268], [1.356, 0.631, 20.013]]}, "structure_after_r2SCAN": {"cell_angstrom": [10.5, 10.5, 29.0], "elements": "O Si O O Si O O O O O O O Si Si O O Si Si O O Si O O O O O O Si Si O Si Si O Si Si Si O Si O O O Si Si O O O O O Si Si O O Si Si O O O O O O Si O O O O Si O O O O Si O O O O Hf O O Hf O O O O O O O Hf O O O O O O Hf O O O O Hf O O O Hf Hf O O Hf Hf O O O O O O O O Hf O Hf O Hf Hf O Hf O Hf O Hf O Hf Hf O Hf O O Hf O Hf Hf O O Hf O Hf O O Ti O O O O O Ti O Ti Ti O Ti O O Lu O Ti O Lu O O", "tags": "11101010001001110000010010011111101100010101111100010010000101001011001012222211221111222121212211221211112221111112122212222121211121212221121111111111111111111111111", "positions_angstrom": [[2.063, 5.31, 9.872], [0.896, 1.782, 14.216], [0.183, 0.99, 10.132], [10.174, 3.996, 5.242], [5.922, 1.877, 11.742], [6.128, 1.006, 5.72], [5.696, 1.694, 10.159], [4.032, 7.667, 8.343], [0.287, 7.834, 7.558], [8.171, 8.088, 7.907], [6.615, 8.544, 11.815], [9.475, 1.37, 5.633], [5.433, 10.312, 6.614], [3.243, 4.226, 9.558], [9.495, 9.085, 9.869], [8.622, 0.092, 11.56], [9.619, 8.668, 8.307], [2.504, 10.096, 6.876], [2.319, 4.42, 5.62], [2.261, 8.677, 6.073], [0.765, 8.012, 6.013], [7.039, 6.836, 10.026], [1.303, 0.606, 6.503], [10.314, 9.224, 5.402], [0.072, 6.551, 10.896], [5.412, 8.695, 6.296], [7.575, 3.194, 5.544], [9.93, 5.259, 16.758], [5.163, 9.366, 12.037], [4.487, 4.823, 10.446], [6.931, 6.925, 11.608], [9.306, 0.262, 10.065], [10.208, 4.129, 9.829], [4.936, 7.294, 7.039], [4.783, 4.69, 12.046], [0.708, 5.076, 10.698], [6.409, 2.52, 7.846], [6.594, 1.3, 8.907], [6.242, 6.45, 7.486], [2.832, 2.778, 10.069], [8.523, 5.543, 8.466], [1.088, 7.66, 11.602], [10.264, 0.127, 6.287], [8.118, 1.043, 9.307], [0.947, 4.182, 12.026], [0.125, 8.819, 12.261], [6.025, 5.782, 12.241], [1.774, 6.954, 12.833], [9.132, 2.937, 5.95], [0.816, 5.0, 5.874], [6.099, 10.469, 8.097], [2.044, 8.165, 10.374], [6.217, 2.586, 6.221], [9.75, 4.507, 8.339], [0.305, 0.846, 15.44], [9.269, 3.171, 7.554], [0.504, 5.069, 7.472], [4.152, 6.164, 6.162], [0.719, 6.55, 5.31], [4.337, 9.18, 10.628], [3.755, 4.588, 6.393], [3.731, 5.018, 13.182], [2.544, 9.824, 8.468], [3.454, 4.271, 7.957], [7.426, 4.96, 14.795], [7.463, 6.754, 8.479], [5.114, 3.122, 12.322], [7.445, 2.218, 12.149], [3.888, 0.28, 6.473], [4.923, 3.544, 5.894], [3.262, 8.683, 9.442], [9.679, 10.195, 7.75], [2.63, 5.422, 15.694], [2.867, 1.902, 21.7], [0.141, 1.893, 21.895], [4.271, 7.143, 22.19], [2.899, 0.145, 23.651], [8.151, 0.145, 23.652], [7.294, 3.302, 15.981], [2.104, 1.437, 13.256], [0.135, 5.39, 21.899], [8.145, 3.644, 23.666], [4.002, 3.68, 20.07], [6.42, 5.369, 18.145], [4.719, 8.753, 13.471], [3.893, 5.294, 18.041], [9.518, 3.64, 22.191], [2.895, 3.642, 23.661], [0.46, 0.138, 23.71], [7.38, 7.768, 15.047], [2.858, 5.388, 21.703], [7.722, 1.851, 14.832], [8.108, 5.388, 21.705], [7.904, 5.369, 19.602], [8.118, 1.904, 21.705], [0.142, 8.888, 21.892], [4.239, 1.86, 18.203], [4.038, 7.127, 20.044], [1.609, 1.893, 23.283], [8.148, 7.141, 23.656], [1.536, 7.036, 19.762], [5.706, 7.148, 23.72], [5.351, 7.147, 18.484], [5.604, 8.674, 15.267], [6.984, 2.441, 17.767], [9.21, 3.718, 19.952], [4.271, 3.644, 22.19], [6.86, 1.896, 23.287], [5.388, 8.893, 21.899], [9.948, 5.98, 15.265], [9.291, 0.204, 20.084], [6.717, 3.594, 19.95], [9.316, 7.099, 20.069], [1.551, 3.562, 19.505], [3.994, 0.071, 20.011], [0.456, 7.141, 23.715], [5.337, 3.603, 18.488], [5.711, 0.144, 23.713], [9.523, 7.139, 22.188], [5.704, 3.644, 23.719], [7.83, 8.983, 19.566], [4.277, 0.146, 22.187], [2.896, 7.141, 23.658], [6.855, 5.393, 23.291], [5.392, 1.897, 21.898], [8.112, 2.026, 19.511], [5.384, 5.396, 21.904], [2.685, 8.883, 19.614], [2.866, 8.892, 21.702], [2.513, 5.229, 19.616], [10.522, 7.344, 18.496], [4.943, 7.076, 16.26], [1.608, 8.888, 23.283], [8.519, 9.876, 13.857], [8.118, 8.891, 21.703], [2.659, 1.879, 19.556], [0.454, 3.64, 23.717], [9.528, 0.14, 22.185], [6.858, 8.893, 23.285], [4.009, 8.848, 18.12], [1.227, 8.994, 18.145], [1.604, 5.388, 23.287], [6.514, 8.749, 17.994], [5.231, 0.008, 18.162], [0.791, 5.607, 17.579], [1.028, 3.16, 15.105], [8.458, 1.227, 13.285], [5.306, 3.786, 16.232], [5.43, -0.14, 16.159], [10.125, 1.927, 13.143], [5.508, 0.419, 12.348], [6.802, 7.165, 19.907], [4.236, 5.347, 16.167], [9.367, 3.73, 16.625], [0.116, 0.009, 18.67], [0.25, 2.15, 16.714], [9.479, 1.414, 17.899], [8.307, 6.403, 14.427], [6.804, 0.305, 19.461], [8.894, 6.064, 17.745], [1.768, 5.138, 13.823], [1.484, 1.427, 17.812], [8.847, 8.973, 12.403], [8.325, 6.946, 12.521], [1.388, 2.107, 11.361], [9.318, 9.031, 18.229], [1.437, 0.171, 19.972]]}, "run_times": ["melt and quench of 2 cells with the learned potential PET-MAD, 64 runs (167 atoms): 2,076 to 5,847 s each on 4 vCPUs (AMD EPYC, Intel Xeon).", "r²SCAN relaxation, 128 runs (167 atoms): 122 to 1,165 s each on 16 vCPUs (AMD EPYC, Intel Xeon).", "HSE06 single point, 4 runs (167 atoms): 754 to 1,381 s each on 16 vCPUs (Intel Xeon)."]}